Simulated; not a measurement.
{"formula": "YZnAl3", "space_group": "I4mm", "property": "optical response and colour of a metal", "method": {"name": "r²SCAN", "program": "dft", "known_error": "In our tests on 21 metals, its reflectance near 633 nm missed the measured one by 4 percentage points in the median, but by 19 to 28 in copper, TiN and AuAl₂, and in an earlier test by 38 in VN."}, "notes": ["The spectrum is that of independent particles, without local fields or spin–orbit coupling. The free electrons' damping isn't calculated, but taken as 0.1 eV. The transitions between bands are smeared by 0.1 eV, and their lifetimes, which would smooth peaks and dips, are left out.", "A reflectance is a flat surface's at normal incidence, and the colour is that of its mirror reflection in daylight. They and ε are means over polarisations. The film is free-standing and has that mean ε, and the sunlight is AM1.5G. The sphere is far smaller than the wavelength, and a value for a range is a mean over photon energy. The dip is the lowest clear local minimum from 390 to 750 nm, and its place is only rough.", "The lowest plasmon is taken as the first energy at which ε₁ rises through zero with an ε₂ under 2, or under 5 if that zero is sharp. The strongest peak of energy loss can lie far higher. Over 8 eV ε₁ often grazes zero, so the plasmon can be many eV wide, and another zero could have counted. Its energy hasn't been tested against measurement."], "structure": {"cell": {"a": 4.141, "c": 10.963}, "sites": [["Y", "2a", 0, 0, 0], ["Zn", "2a", 0, 0, 0.3894], ["Al", "2a", 0, 0, 0.6073], ["Al", "4b", 0, 0.5, 0.2554]], "relaxed_in": "r²SCAN", "starting_structure": "a calculated one from the Alexandria database"}, "values": {"unscreened_plasma_energy_of_free_electrons_eV": 3.93, "least_unscreened_plasma_energy_over_polarisations_eV": 3.84, "polarisation_of_plasmon_and_onset": "none, as they are those of the mean ε", "lowest_plasmon_eV": 14.19, "interband_onset_eV": null, "reflectance_percent": {"450 nm": 58, "550 nm": 59, "633 nm": 59, "650 nm": 59}, "permittivity_at_633_nm": {"ε1": 0.46, "ε2": 29}, "dip_in_reflectance": {"wavelength_nm": 440, "reflectance_percent": 57}, "interband_ε2": {"0.5 eV": 72, "0.75 eV": 50, "1 eV": 33, "1.25 eV": 32, "1.5 eV": 32, "2 eV": 28, "3 eV": 24, "5 eV": 6.1}, "colour_CIELAB": {"L*": 81, "a*": 0, "b*": 0, "C*": 1}, "sunlight_absorbed_by_an_opaque_piece_percent": 38, "daylight_through_a_10_nm_film_percent": 15, "width_of_hyperbolic_range_eV": 0.0, "absorption_of_a_small_sphere_in_water_um2_per_um3": {"400 to 700 nm": 10, "700 to 1350 nm": 4.3}, "mean_interband_ε2_from_800_to_2500_nm": 41}, "ground_state": {"method": "r²SCAN", "program": "dft", "energy_above_hull_meV_per_atom": 33, "magnetic_order": "none"}, "notes_on_the_results": {"notes": ["The free electrons' plasma energy is 3.93 eV (4.0 across c and 3.8 along c). The mean ε₁ first rises through zero at 1.10 eV, but with an ε₂ of 31 that is too damped to count as a plasmon. The lowest zero that is sharp, or has little loss, is the plasmon at 14.19 eV.", "The mean ε₂ of the transitions between bands is already over 1 at 0.3 eV, the lowest energy that is looked at, so no onset is given. A clear window, in which it stays under 1 just above the plasmon, is looked for only where the plasmon lies under 5 eV.", "At 633 nm, by axis, ε is −0.78 + 29i across c and 2.9 + 28i along c. Depending on the polarisation, it reflects 60% across c and 57% along c, a contrast of 3 points.", "The absorption of a small sphere of it in water has no strong, clear peak between 0.5 and 5 eV, but rises to 61 μm² per μm³ by 5 eV. The sphere's plasmon needs ε₁ near −3.5 and a small ε₂.", "From 1.87 eV to 2.34 eV, ε₁ is negative for one polarisation and positive for another, and that is the widest of several such stretches. But to count as hyperbolic it has to be larger in size than ε₂ in both, and no such range is 0.05 eV wide. Within that stretch it comes nearest at 2.18 eV, where ε is −1.1 + 27i across c and 1.2 + 27i along c."]}, "run_times": {"this_property": ["r²SCAN single point with independent-particle optics (5 atoms, 800 k-points, 400-point k-mesh for the optics, 50 bands, k·p interpolation between the k-points): 37 s on 4 vCPUs (AMD EPYC)."]}}